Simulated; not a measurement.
{"formula": "Zr4GeC3", "space_group": "P6_3/mmc", "property": "band gap", "method": {"name": "HSE06, without phonons or spin–orbit coupling", "program": "dft", "known_error": "In our tests HSE06 closed several narrow gaps, of up to 0.3 eV, and an optical one of 0.75 eV. A zero can also be false where the real crystal has a lower symmetry."}, "structure": {"cell": {"a": 3.355, "c": 24.365}, "sites": [["Zr", "4e", 0, 0, 0.162], ["Zr", "4f", "1/3", "2/3", 0.0539], ["Ge", "2c", "1/3", "2/3", 0.25], ["C", "2a", 0, 0, 0], ["C", "4f", "1/3", "2/3", 0.6137]], "relaxed_in": "r²SCAN", "starting_structure": "a calculated one from the Open Quantum Materials Database"}, "values": {"band_gap_eV": 0.0}, "ground_state": {"method": "r²SCAN", "program": "dft", "energy_above_hull_meV_per_atom": 0, "band_gap_eV": 0.0, "magnetic_order": "none"}, "run_times": {"this_property": ["HSE06 single point with band energies (16 atoms, 128 k-points, bands at 5 k-points): 59 s on 16 vCPUs (AMD EPYC)."]}}